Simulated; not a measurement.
{"step": "SiCl2OH* → SiCl2* + OH*", "face": "Mo₅Si₃(110)", "about": "Part of a network of reactions for the thermal atomic layer deposition of Mo5Si3 on itself. The slab was cut from the crystal at rev-vdW-DF2's lattice (a = 9.661, c = 4.905 Å), and is 6.8 Å thick, with its lowest 39% of atoms held and Si outermost. In rev-vdW-DF2 it had the lowest surface energy of 18 endings of 3 low-index faces that aren't polar, each in its smallest cell, at chemical potentials midway between those of the film's equilibria with its two neighbouring solids. In rev-vdW-DF2's tests of this slab with Cl, CO and an adatom, a finer k-mesh than the energies' moved an energy of adsorption by up to 0.01 eV (0.7%), a wider cell (where the site was the same) by 0.010 eV (0.5%), and more held layers by 0.11 eV (5.8%), where the percentages are of those energies' mean size.", "method": "Plane-wave PAW DFT in our DFT code. rev-vdW-DF2 made the structures and vibrations, from starts that learned potentials proposed, and r²SCAN+rVV10, optB88-vdW and RPBE are single points on those structures. optB88-vdW is close kin to rev-vdW-DF2, so their agreement shows little, and RPBE has no dispersion, so it binds large fragments too weakly. A star marks what is adsorbed. Each fragment is alone in its cell on a clean face, where a film that grows is crowded and rough. Energies are electronic, with no zero-point energy unless they say so. The slab is Mo30Si24, with its lowest 21 atoms held, in a cell of 1.01 nm² by 22.5 Å, with a dipole correction. Its k-mesh is 2×2 shifted for structures and 3×3 for energies, which are extrapolated from a Gaussian smearing of 0.2 eV. Each energy had a search for lower electronic states. rev-vdW-DF2's also tested for a magnet, and the other methods have spin only where it found one. Wavenumbers are with the slab held still, so by the reduced mass the stretch of a bond to one of its atoms is too low, by up to about half where that atom is much the lighter. Reactants and products are each at their lowest found, and apart, from runs that aren't among those timed here. Atoms count as bonded within 1.22 times the sum of their covalent radii plus 0.1 Å, and hollows of different stacking aren't told apart.", "search": "The learned potential PET-MAD began 18 scans and 40 guesses with the bonds half made, and refined the lowest, which it also tried at 24 other places. Another learned potential climbed from 32 copies of the lowest tops. DFT tried 1 of the lowest paths, and a lower one may exist. Moves between sites and conformers are taken to be faster than the step. One calculator jumped between all these structures, which is the likely cause of any warning on its trajectory's energy.", "known_errors": ["Against 15 barriers of small molecules on Ru, Rh, Ir and NiAl, derived from measurements (three are those of functionals that match molecular beams, one of them RPBE), the mean absolute error was 0.41 eV (46% of the mean size) in rev-vdW-DF2, 0.50 (55%) in r²SCAN+rVV10, 0.35 (39%) in optB88-vdW and 0.16 (18%) in RPBE. On average rev-vdW-DF2 put the 7 from the gas 0.56 eV (77%) too low, the 5 splittings on the surface 0.29 eV (31%) too low and the 3 recombinations 0.28 eV (22%) too high. In rev-vdW-DF2, 29 differences between them of over 0.2 eV (0.87 on average) were 58% off, and 86% had the right sign. So rev-vdW-DF2 missed our pass mark (0.2 eV and 25%, with differences under 50% off and 85% right in sign). RPBE met it. Trends between faces are barely tested. No measured case had a halogen, a precursor or a large ligand, or was on Mo or a silicide.", "A random 162 steps were searched again on PET-MAD alone, about three times as hard and from another seed. In rev-vdW-DF2 its top was over 0.1 eV lower (about 14% of a typical barrier) in 24, and that much higher in 11. Only 10 of the lower ones were converged saddles that lead to the products, and those were at most 0.5 eV lower.", "As a test of the program alone, VASP made r²SCAN+rVV10 single points on the same structures for 1099 steps of smaller fragments without spin. Its barriers differed from our DFT code's by a mean 0.004 eV (0.6% of their mean size), and by at most 0.03."], "outcome": "The top is a saddle that was converged on DFT's forces, with a negative curvature along its mode. DFT relaxations from its two sides gave the structures before and after it. Those could stop at 0.05 eV/Å, so either may be a shelf and no true minimum.", "top_above_the_reactants_eV": {"rev-vdW-DF2": 0.56, "r²SCAN+rVV10": 0.63, "optB88-vdW": 0.59, "RPBE": 0.44, "range": "0.19 eV, 34% of their mean size (0.07 eV without RPBE)"}, "reaction_energy_eV": {"rev-vdW-DF2": 0.04, "r²SCAN+rVV10": 0.08, "optB88-vdW": 0.04, "RPBE": 0.0, "range": "0.08 eV, of values near zero (0.04 eV without RPBE)", "signs": "too near zero to tell"}, "rates": {"about": "By transition-state theory, at kT/h over the highest in free energy of the top and the two sides, with no tunnelling, diffusion or count of equivalent paths. Where two fragments meet, a constant is per site, and is to be multiplied by both coverages. The adsorbate's atoms vibrate harmonically on a rigid slab, with imaginary modes and those under 50 cm⁻¹ raised to that, which understates the entropy of what is loosely bound.", "°C": [200, 300, 400], "forward": {"rev-vdW-DF2_zero_point_change_to_the_top_eV": -0.03, "rev-vdW-DF2_prefactor_over_the_top_at_300_°C_per_s": "9.4e+12", "log10_rate_constant_per_s": {"rev-vdW-DF2": [7.3, 8.3, 9.0], "r²SCAN+rVV10": [6.6, 7.7, 8.6], "optB88-vdW": [7.0, 8.1, 8.8], "RPBE": [8.6, 9.4, 10.0], "range": [2.0, 1.7, 1.4], "range_without_RPBE": [0.7, 0.6, 0.4]}}, "backward": {"rev-vdW-DF2_zero_point_change_to_the_top_eV": -0.02, "rev-vdW-DF2_prefactor_over_the_top_at_300_°C_per_s": "7.3e+12", "log10_rate_constant_per_s": {"rev-vdW-DF2": [7.5, 8.5, 9.1], "r²SCAN+rVV10": [7.2, 8.3, 9.0], "optB88-vdW": [7.3, 8.3, 9.0], "RPBE": [8.4, 9.2, 9.8], "range": [1.2, 0.9, 0.8], "range_without_RPBE": [0.3, 0.2, 0.1]}}}, "in_rev-vdW-DF2": {"apart": {"SiCl2OH*": "O to 1 Mo; Si to 2 Mo", "SiCl2*": "Si to 2 Mo", "OH*": "O to 2 Mo"}, "along_the_path": {"before": {"eV_against_the_top_on_the_structures_mesh": -0.18, "parting_O1–Si3_Å": 1.87, "bonded": "O to 1 Si; Si to 1 Mo and 1 Si"}, "top": {"eV_against_the_top_on_the_structures_mesh": 0.0, "parting_O1–Si3_Å": 2.45, "bonded": "O to 1 Si; Si to 1 Mo"}, "after": {"eV_against_the_top_on_the_structures_mesh": -0.44, "parting_O1–Si3_Å": 3.73, "bonded": "O to 1 Si; Si to 2 Mo"}}, "at_the_top": {"bonds_to_the_slab_Å": {"O1–Si(s)": [1.72], "Si3–Mo(s)": [2.4]}, "own_bonds_Å": {"O1–H2": 0.98, "Si3–Cl4": 2.08, "Si3–Cl5": 2.07}, "bader_charge_e": -0.79, "bader_charges_e": {"O1": -1.38, "H2": 0.57, "Si3": 1.49, "Cl4": -0.74, "Cl5": -0.73}, "work_function_eV": {"clean": 4.92, "with_it": 4.85}, "d_band_centre_of_the_bonded_atoms_when_clean_eV": -0.32, "largest_move_of_a_slab_atom_Å": 0.12, "wavenumbers_cm-1": "150i 34 59 61 120 132 183 200 246 345 505 521 578 857 3606", "structure_Å": "O1 0.00 0.00 1.77; H2 -0.20 0.76 2.36; Si3 -0.98 -2.22 1.45; Cl4 -2.69 -1.66 2.49; Cl5 0.14 -3.20 2.89; Si(s) 0.01 0.30 0.08; Mo(s) -0.47 -2.10 -0.90"}}, "run_times": ["a search for a fragment's poses with the learned potential PET-MAD (59 atoms): 333 s on 16 vCPUs (Intel Xeon).", "a search for a step's saddles with the learned potential PET-MAD (59 atoms): 641 s on 16 vCPUs (AMD EPYC).", "rev-vdW-DF2 search for a saddle and its ends in our DFT code, with the learned potential PET-MAD choosing the steps (59 atoms): 175 s on 16 vCPUs (AMD EPYC).", "rev-vdW-DF2 relaxation of a slab in our DFT code (54 atoms): 20 s on 16 vCPUs (AMD EPYC).", "rev-vdW-DF2 single point on a slab in our DFT code, with a search for lower electronic states, 3 runs (54 to 59 atoms): 14 to 379 s each on 16 vCPUs (AMD EPYC, Intel Xeon).", "r²SCAN+rVV10 single point on a slab in our DFT code, with a search for lower electronic states, 2 runs (54 to 59 atoms): 90 to 105 s each on 16 vCPUs (AMD EPYC, Intel Xeon).", "optB88-vdW single point on a slab in our DFT code, with a search for lower electronic states, 2 runs (54 to 59 atoms): 19 to 44 s each on 16 vCPUs (AMD EPYC, Intel Xeon).", "RPBE single point on a slab in our DFT code, with a search for lower electronic states, 2 runs (54 to 59 atoms): 16 to 63 s each on 16 vCPUs (AMD EPYC, Intel Xeon).", "searches for saddles and their ends with a learned potential, and not DFT (59 atoms): 14 s on one shared H100.", "rev-vdW-DF2 force constants of an adsorbate by finite differences in our DFT code (59 atoms): 278 s on 16 vCPUs (AMD EPYC)."]}